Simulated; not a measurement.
{"formula": "Sc2Co3Si", "space_group": "P6_3/mmc", "property": "electric field gradients and quadrupole couplings", "method": {"name": "r²SCAN", "program": "dft", "known_error": "In our tests on 74 crystals, none a known magnet or with a U, 83 quadrupole couplings lay typically 10% from the measured ones, but small ones can be far off, and in four salts with nearly degenerate d orbitals Fe's Mössbauer splittings were mostly 1.6 to 3 times too large."}, "notes": ["The gradients are for atoms at rest. Vzz is the tensor's principal value of largest size. A coupling is the size of eQVzz/h, for the isotope's tabulated quadrupole moment Q (Stone, IAEA, INDC(NDS)-0833, 2021).", "The gradients are those of the magnetic state, whose order, uneven filling of the orbitals or slight distortion can give a site a gradient or an asymmetry that the structure's symmetry forbids. Where it makes a site's atoms differ, the largest is given. An NQR line leaves out the hyperfine field of that order, which would split it.", "The remaining notes are on the crystal's structure and ground state.", "r²SCAN puts the magnetic metals Cr, Fe and Co too low in energy beside many of their compounds, so one that has been made can seem unstable, most of all where that element is among its competing phases.", "r²SCAN can give a metal moments that are too large, or that the real one lacks, and can choose the wrong order."], "caution": "Some of these results are doubtful; see the notes after them.", "structure": {"cell": {"a": 4.911, "c": 7.949}, "sites": [["Sc", "4f", "1/3", "2/3", 0.0668], ["Co", "6h", 0.8282, 0.6564, 0.25], ["Si", "2a", 0, 0, 0]], "relaxed_in": "r²SCAN", "starting_structure": "a calculated one from the Materials Project"}, "values": {"sites": {"Sc": {"Vzz_1e21_V_per_m2": -0.77, "asymmetry": 0.0, "Vzz_axis": "along c (towards a neighbouring Sc)", "isotope": "45Sc", "quadrupole_coupling_size_MHz": 4.12, "highest_NQR_line_MHz": 0.882}, "Co": {"Vzz_1e21_V_per_m2": -2.17, "asymmetry": 0.34, "isotope": "59Co", "quadrupole_coupling_size_MHz": 22.1, "highest_NQR_line_MHz": 4.67}, "Si": {"Vzz_1e21_V_per_m2": -0.44, "asymmetry": 0.0}}}, "ground_state": {"method": "r²SCAN", "program": "dft", "energy_above_hull_meV_per_atom": 15, "magnetic_order": "antiferromagnetic"}, "notes_on_the_results": {"notes": ["At Co and Si, a coarser mesh of k-points may change the gradient by up to a quarter, or by 0.04 × 10²¹ V/m² where it is small."]}, "run_times": {"this_property": ["r²SCAN single point with electric field gradients, 2 runs (12 atoms, spin-polarised): 34 s (700 k-points) and 75 s (1,352 k-points) on 16 vCPUs."]}}